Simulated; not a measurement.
{"formula": "Nb2RuIr3", "space_group": "Cmmm", "property": "relaxed structure and formation energy", "method": {"name": "r²SCAN", "program": "dft", "known_error": "On alloys and other crystals with few anions or none in our tests, it missed measured formation enthalpies by 0.05 eV per atom and volumes by 1.5% on average. Its competing phases and elements may have used any of our builds. Put on one zero, their energies agreed within 0.13 meV per atom in nine of ten, but about one magnetic run in fifty ended in another state."}, "notes": ["A learned potential took the relaxation's first steps, and DFT finished it. No distortion of lower symmetry was looked for, except any that an order of spins or orbitals brings, so the crystal may be unstable against one.", "The values with spin–orbit coupling rest on a further run, with no atom moved. All the others leave it out.", "The hull is built from a list of measured and predicted phases of these elements, in the same method. Most of those were relaxed by a learned potential and then loosely by DFT, which in a few left the potential's cell as it was.", "In our tests the cohesive energies of 22 transition metals missed by 0.4 eV per atom on average, and a compound carries its elements' errors in proportion.", "The states at the Fermi level are averaged over about 0.1 eV.", "A label such as Ir1 counts that element's sites, in the structure's order.", "The formation energy is relative to bcc Nb, hcp Ru and fcc Ir.", "Our list of phases has no other structure of this formula, so none was compared."], "values": {"formation_energy_eV_per_atom": -0.595, "energy_above_hull_meV_per_atom": 0, "cohesive_energy_eV_per_atom": 7.35, "band_gap_eV": 0.0, "states_at_fermi_level_per_eV_per_atom": 0.41, "unenhanced_sommerfeld_coefficient_mJ_per_K2_per_mol_of_atoms": 0.97, "density_g_per_cm3": 15.78, "volume_Å3_per_atom": 15.14, "magnetic_order": "none", "formation_energy_with_spin_orbit_eV_per_atom": -0.592, "band_gap_with_spin_orbit_eV": 0.0, "states_at_fermi_level_with_spin_orbit_per_eV_per_atom": 0.42, "dimensions_of_bonding": 3, "is_polar": false, "nearest_neighbours_Å": {"Nb–Ir": 2.69, "Nb–Ru": 2.69}, "neighbours": {"Nb": "8 Ir (2 at 2.69, 4 at 2.75 and 2 at 2.91 Å), 2 Ru at 2.69 Å and 2 Nb at 3.00 Å [cuboctahedron]", "Ru": "4 Nb at 2.69 Å and 8 Ir (4 at 2.75 and 4 at 2.77 Å) [cuboctahedron]", "Ir1": "4 Nb at 2.69 Å, 4 Ru at 2.75 Å and 4 Ir at 2.78 Å [cuboctahedron]", "Ir2": "6 Nb (4 at 2.75 and 2 at 2.91 Å), 2 Ru at 2.77 Å and 4 Ir (2 at 2.78 and 2 at 2.82 Å) [cuboctahedron]"}, "shortest_distances_of_other_pairs_Å": {"Ru–Ru": 3.89}, "lowest_mixture_of_other_formulas": [{"formula": "NbIr3", "space_group": "P6_3/mmc", "share_of_atoms": 0.533, "formation_energy_eV_per_atom": -0.687, "structure_is_by_analogy": true}, {"formula": "Nb3Ru5", "space_group": "Pbam", "share_of_atoms": 0.267, "formation_energy_eV_per_atom": -0.292, "structure_is_from": "our own calculations"}, {"formula": "NbIr", "space_group": "Cmcm", "share_of_atoms": 0.2, "formation_energy_eV_per_atom": -0.59}], "energy_above_that_mixture_meV_per_atom": -33}, "structure": {"cell": {"a": 3.898, "b": 11.995, "c": 3.886}, "sites": [["Nb", "4i", 0, 0.3452, 0], ["Ru", "2a", 0, 0, 0], ["Ir", "2c", 0.5, 0, 0.5], ["Ir", "4j", 0, 0.1648, 0.5]], "relaxed_in": "r²SCAN", "before_relaxation": {"source": "a calculated one from the Alexandria database", "space_group": "Cmmm", "cell": {"a": 3.928, "b": 12.069, "c": 3.916}, "sites": [["Nb", "4i", 0, 0.3445, 0], ["Ru", "2a", 0, 0, 0], ["Ir", "2c", 0.5, 0, 0.5], ["Ir", "4j", 0, 0.1648, 0.5]]}}, "notes_on_the_results": {"notes": ["The NbIr₃ in the mixture lies 9 meV per atom below a measured form, which is in space group Pm-3m (COD 1538111).", "The relaxed crystal is itself among the listed phases, one from Alexandria.", "No lower state came from starting with parallel or opposed spins."]}, "run_times": {"relaxation_and_ground_state": ["The learned potential PET-MAD, first guess at the structure, which DFT may not use (6 atoms): 14 s on 4 vCPUs (AMD EPYC).", "r²SCAN single point, 11 runs: from 6 s (6 atoms, 324 k-points, light settings) to 26 s (12 atoms, 200 k-points, spin-polarised, light settings) on 4 vCPUs (AMD EPYC), summing to 2.2 min.", "r²SCAN single point, 2 runs (12 atoms, spin-polarised, light settings): 15 s (200 k-points) and 17 s (270 k-points) on 16 vCPUs (AMD EPYC).", "r²SCAN relaxation (6 atoms, 400 k-points, 5 steps): 15 s on 4 vCPUs (AMD EPYC).", "r²SCAN relaxation (6 atoms, 972 k-points, 4 steps): 10 s on 16 vCPUs (AMD EPYC).", "r²SCAN single point with band energies (6 atoms, 480 k-points, bands at 375 k-points): 8 s on 16 vCPUs (AMD EPYC).", "r²SCAN single point with density of states (6 atoms, 192 k-points, 1,536-point k-mesh for the density of states): 13 s on 4 vCPUs (AMD EPYC).", "r²SCAN+SOC single point with density of states (6 atoms, 192 k-points, 1,536-point k-mesh for the density of states): 15 s on 16 vCPUs (AMD EPYC).", "Together these used 29 vCPU-minutes."]}}